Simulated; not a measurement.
{"formula": "K2LiCdF6", "space_group": "Fm-3m", "property": "magnetic ground state among collinear orders", "method": {"name": "r²SCAN", "program": "dft", "known_error": "On oxides and halides that come out as metals without a U in our tests, it told rightly whether a magnet has a net moment or is an antiferromagnet in 25 of 44, and gave moments to 32 of 38 that have no magnetic order. Its competing phases and elements may have used any of our builds. Put on one zero, their energies agreed within 0.13 meV per atom in nine of ten, but about one magnetic run in fifty ended in another state."}, "notes": ["The moments are spins alone, and a site's is that within a sphere whose radius is about 0.4 of its atom's shortest bond.", "Without a U, r²SCAN can turn an insulating oxide or halide with moments into a metal.", "r²SCAN can give a metal moments that are too large, or that the real one lacks, and can choose the wrong order."], "caution": "Some of these results are doubtful; see the notes after them.", "structure": {"cell": {"a": 8.235}, "sites": [["K", "8c", 0.25, 0.25, 0.25], ["Li", "4a", 0, 0, 0], ["Cd", "4b", 0.5, 0.5, 0.5], ["F", "24e", 0.2427, 0, 0]], "relaxed_in": "r²SCAN", "starting_structure": "a calculated one from the Open Quantum Materials Database"}, "values": {"magnetic_order": "ferromagnetic", "kind_of_order_is_decided_in_this_method": true, "net_moment_μB_per_formula_unit": 1.0, "magnetisation_T": 0.083, "site_moments_μB": {"Cd": 0.2, "F": 0.14}, "spin_polarisation_at_fermi_level_percent": -100, "whole_band_gap_of_the_insulating_spin_eV": 6.74, "list_of_orders": [{"order": "parallel spins", "energy_meV_per_magnetic_atom": 0}, {"order": "spins opposed in 1/4 of the Cd–Cd pairs at 5.82 Å", "energy_meV_per_magnetic_atom": 13.1}, {"order": "spins opposed in half of the Cd–Cd pairs at 5.82 Å", "energy_meV_per_magnetic_atom": 23}, {"order": "spins opposed in 2/3 of the Cd–Cd pairs at 5.82 Å", "energy_meV_per_magnetic_atom": 55}]}, "ground_state": {"method": "r²SCAN", "program": "dft", "energy_above_hull_meV_per_atom": 18}, "notes_on_the_results": {"notes": ["By their coarse meshes of k-points, the list's energies can be several meV off.", "The polarisation is averaged over about 0.1 eV, and is negative since it favours the minority spin.", "This is the lowest state found from nine collinear starts. The list's distances and energies, per Cd, are from rougher runs with fewer k-points, on the structure relaxed from parallel spins. With the two compared states relaxed and with the full k-points, the best other state of short period (spins opposed in half of the pairs at 5.82 Å) lies 18.2 meV per Cd higher. An order that turns over less often, as with two layers up and two down, or unevenly, as with one spin in four, lies closer to parallel spins, at +10.2 meV per Cd with the full k-points, but isn't counted as the best other state. The list leaves out the state without moments, which lies at +109.", "The Cd ions lie on a symmetry axis and, by a rough count from the net moment, may have their d level partly filled. Uniform strains that split it led to no clearly lower state, but no run started from a Jahn–Teller distortion that alternates from ion to ion. So r²SCAN could have missed a gap that needs such a distortion, or an order of the orbitals or charges.", "It is a half-metal, with its gap in the majority spin."]}}